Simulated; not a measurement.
{"material": "amorphous SiO₂/largely crystalline HfO₂ with an oxide layer of 50% La and 50% Ta", "family": "dipole layers between amorphous silica and largely crystalline hafnia", "design": {"dopant": "La", "codopant": "Ta", "share": 50}, "added_cations_1e14_per_cm2": {"La": 3.63, "Ta": 3.63}, "method": "Learned potentials made this structure. NEP89 quenched the two films, and PET-MAD relaxed them, and then, with every mass set to 25 u, melted the middle of the stack at 5000 K, held it at 3200 K for 4.5 ps, cooled it to 1400 K in 9 ps and then to 100 K, and relaxed it. r²SCAN at 500 eV (PAW, Γ point, dipole correction) then relaxed it for up to 12 steps, towards 0.12 eV/Å. Atoms tagged 0 stayed where the potentials put them, and those tagged 2 moved as one body. The undoped stacks' and crystalline oxides' values were calculated beforehand in the DFT code, with the same PAW files. A threshold shift is the vacuum step of a blank, which is the same stack with a layer of HfO₂, less this stack's.", "check_against_measurements": "This method missed its check: for six elements, differences between mean shifts were 0.32 V off, where 0.25 was allowed and predicting no change gives 0.44. That supports a large change's direction, and not its size. The other quantities are unchecked.", "limits": "There is no silicon channel, gate metal or fixed charge, and the layer was put at the interface by hand. The potentials have no explicit long-range electrostatics. PET-MAD's energies favour large dipoles more than r²SCAN's do, so it probably exaggerates differences between layers. The slab's free faces can set its gap. The melt's height is fixed by an assumed volume for each oxide, which the added thickness mostly repeats.", "note": "This is one small glass. Its step scatters from glass to glass by 0.6 to 1.2 V, depending on the layer, so only the mean of many is a prediction. A state's shares are as the DFT code divides it among the atoms, and another division would give other shares.", "zero_of_the_shifts": "The blank only adds HfO₂ to HfO₂, which should shift nothing, yet its vacuum step lies 0.26 ± 0.05 V from that of the stack with no layer, for an unknown cause. So the zero of these shifts is unsure by about that much, and those from the blank were mostly more negative than the measured ones.", "threshold_shift_of_all_cells_V": {"mean": -0.384, "standard_error": 0.066, "cells": 128, "mean_from_the_stack_with_no_layer": -0.119}, "r2SCAN": {"vacuum_step_hafnia_less_silica_eV": -1.376, "slab_gap_eV": 4.121, "highest_filled_state_shares": {"Si": 0.05, "O": 0.95, "Hf": 0.0, "Ta": 0.0, "La": 0.0}, "lowest_empty_state_shares": {"Si": 0.0, "O": 0.43, "Hf": 0.52, "Ta": 0.05, "La": 0.0}, "threshold_shift_V": -0.164, "largest_force_left_eV_per_angstrom": 0.079, "dopants": {"La": {"effective_coordination_number": 5.8, "oxygen_bond_angstrom": 2.453, "share_of_its_oxygens_on_Si": 0.19, "share_of_its_oxygens_on_Hf": 0.62}, "Ta": {"effective_coordination_number": 4.6, "oxygen_bond_angstrom": 1.912, "share_of_its_oxygens_on_Si": 0.11, "share_of_its_oxygens_on_Hf": 0.58}}, "Si_O_Si_bridges": 46, "oxygens_on_one_Si": 5, "O_O_bonds": 0}, "structure_from_the_learned_potentials": {"cell_angstrom": [10.5, 10.5, 30.0], "elements": "Si O Si O O O O Si Si Si O Si Si O O O O O Si O O O Si Si O O Si O O Si Si O Si O O O O O Si O O Si O O O O O Si Si O O O O Si Si O O O O O O Si Si O O O O Si O Si O O O Hf Hf O Hf Hf O Hf Hf O O O O O O O O O Hf Hf Hf O O O O O O O Hf Hf Hf Hf O O O O Hf O O O Hf O O Hf O O O O O Hf O O O O O Hf O O O O Hf O Hf Hf Hf Hf O O O O O Hf Ta La O O O O La Ta La O O O Ta O O Ta O O O O O La O O", "tags": "111110010000110110011101010101100001001110000101001011000001110010111011222111211211211111222111121211121212111112122212112122121112111112111221111111111111111111111111", "positions_angstrom": [[6.645, 7.027, 9.81], [8.064, 6.899, 13.416], [1.543, 4.743, 10.596], [1.59, 2.653, 14.03], [7.245, 0.414, 10.025], [4.228, 0.771, 6.072], [3.615, 0.023, 8.426], [9.598, 6.07, 9.915], [8.544, 1.323, 6.188], [1.654, 8.799, 6.692], [7.317, 7.693, 6.169], [6.32, 3.353, 6.224], [8.323, 3.669, 10.824], [6.934, 3.086, 10.29], [10.498, 6.438, 8.613], [6.252, 6.596, 11.422], [8.972, 4.576, 9.673], [3.289, 8.769, 6.523], [4.272, 9.977, 7.041], [6.488, 8.636, 9.715], [0.657, 0.997, 12.21], [8.79, 1.745, 15.802], [1.027, 1.058, 5.903], [5.701, 3.012, 9.256], [3.034, 5.487, 8.089], [3.225, 1.558, 12.269], [7.544, 6.204, 6.811], [8.427, 7.055, 10.354], [8.376, 9.32, 8.052], [3.75, 0.997, 10.782], [8.379, 5.281, 13.601], [3.107, 3.1, 7.198], [0.102, 6.146, 7.033], [7.594, 2.522, 5.639], [7.888, 10.376, 5.772], [9.314, 2.455, 11.137], [9.104, 5.886, 6.504], [1.35, 9.315, 8.234], [1.692, 2.209, 12.493], [9.716, 0.126, 10.125], [0.341, 5.784, 10.99], [2.081, 4.222, 7.733], [1.308, 1.248, 7.509], [0.946, 4.78, 6.726], [2.177, 1.953, 5.125], [1.529, 3.565, 11.68], [8.712, 1.345, 7.832], [6.336, 9.768, 10.798], [7.343, 9.203, 6.772], [6.665, 4.953, 6.231], [8.714, 0.527, 12.822], [1.139, 9.95, 5.645], [6.174, 0.902, 14.563], [4.002, 5.668, 9.367], [8.544, 0.18, 8.956], [5.803, 9.532, 7.164], [6.145, 2.661, 7.702], [0.892, 7.412, 6.384], [7.179, 6.339, 8.39], [8.215, 4.489, 12.215], [1.415, 3.902, 9.191], [9.676, 0.96, 11.559], [2.012, 0.276, 8.62], [4.918, 3.121, 5.387], [2.948, 5.589, 10.656], [10.025, 1.533, 5.543], [2.222, 0.771, 10.15], [6.67, 7.479, 12.71], [5.008, 4.427, 9.326], [3.613, 2.255, 5.898], [4.938, 6.927, 9.385], [4.779, 10.267, 11.116], [2.078, 9.644, 23.026], [9.084, 7.972, 24.157], [0.345, 5.536, 22.548], [0.322, 8.794, 20.79], [9.084, 2.617, 21.929], [9.007, 2.281, 17.815], [9.094, 4.546, 23.054], [3.81, 6.142, 18.329], [5.552, 8.031, 20.479], [7.335, 6.727, 24.284], [5.56, 9.907, 19.32], [9.028, 1.766, 19.9], [5.582, 1.58, 23.731], [3.874, 9.062, 20.944], [7.214, 1.272, 18.026], [4.356, 3.884, 13.961], [1.342, 8.4, 14.841], [5.348, 4.713, 18.669], [3.825, 0.245, 23.563], [7.326, 0.244, 23.575], [5.582, 7.981, 24.15], [5.662, 1.915, 20.087], [3.845, 3.678, 21.521], [10.497, 3.717, 18.298], [0.534, 8.899, 17.241], [3.837, 9.167, 24.867], [5.633, 7.256, 18.6], [9.085, 1.576, 23.747], [0.28, 0.216, 19.782], [1.219, 4.55, 14.977], [3.85, 0.466, 19.848], [3.845, 5.539, 22.547], [3.873, 6.484, 20.475], [2.084, 1.58, 23.729], [7.392, 6.277, 20.481], [2.073, 7.073, 22.35], [7.22, 5.819, 18.428], [3.829, 1.154, 21.757], [0.657, 5.773, 16.688], [7.39, 6.761, 16.678], [2.096, 2.667, 21.926], [5.595, 4.553, 23.044], [0.234, 6.056, 20.542], [0.324, 0.242, 23.574], [5.575, 7.072, 22.344], [3.834, 6.725, 24.287], [7.984, 9.386, 15.391], [0.33, 9.162, 24.875], [3.951, 1.791, 18.164], [7.368, 0.263, 19.863], [7.324, 9.165, 24.875], [4.536, 5.926, 16.305], [2.094, 4.55, 23.045], [0.335, 6.721, 24.293], [7.378, 1.058, 21.759], [7.35, 5.537, 22.546], [0.329, 3.577, 21.562], [1.93, 6.997, 18.817], [2.332, 3.455, 16.263], [5.584, 9.645, 23.015], [5.778, 2.789, 18.254], [2.15, 9.902, 19.375], [1.958, 2.436, 17.923], [9.1, 7.787, 20.358], [5.587, 2.698, 21.998], [2.081, 7.976, 24.155], [5.424, 3.092, 16.238], [3.758, 9.41, 14.922], [0.278, 0.996, 21.707], [9.087, 7.069, 22.349], [9.078, 9.64, 23.029], [2.183, 8.048, 20.511], [5.397, 4.631, 15.192], [9.62, 7.584, 16.041], [5.493, 7.33, 13.862], [4.59, 2.033, 9.911], [2.286, 5.83, 14.086], [7.349, 3.632, 21.533], [3.794, 1.625, 14.917], [2.161, 9.225, 16.377], [5.653, 8.315, 16.14], [9.275, 6.633, 18.571], [3.498, 8.157, 17.271], [7.365, 8.855, 20.833], [7.949, 0.56, 14.606], [9.797, 5.122, 14.359], [2.336, 0.627, 16.513], [0.63, 5.493, 18.612], [0.27, 1.229, 17.983], [7.163, 4.735, 14.544], [9.044, 9.695, 19.267], [2.041, 1.9, 19.97], [6.786, 9.075, 12.245], [3.054, 7.741, 13.407], [2.384, 4.56, 18.663], [7.696, 3.878, 18.014]]}, "structure_after_r2SCAN": {"cell_angstrom": [10.5, 10.5, 30.0], "elements": "Si O Si O O O O Si Si Si O Si Si O O O O O Si O O O Si Si O O Si O O Si Si O Si O O O O O Si O O Si O O O O O Si Si O O O O Si Si O O O O O O Si Si O O O O Si O Si O O O Hf Hf O Hf Hf O Hf Hf O O O O O O O O O Hf Hf Hf O O O O O O O Hf Hf Hf Hf O O O O Hf O O O Hf O O Hf O O O O O Hf O O O O O Hf O O O O Hf O Hf Hf Hf Hf O O O O O Hf Ta La O O O O La Ta La O O O Ta O O Ta O O O O O La O O", "tags": "111110010000110110011101010101100001001110000101001011000001110010111011222111211211211111222111121211121212111112122212112122121112111112111221111111111111111111111111", "positions_angstrom": [[6.647, 7.015, 9.778], [8.343, 6.869, 13.186], [1.547, 4.727, 10.586], [1.719, 2.652, 13.994], [7.278, 0.387, 10.052], [4.228, 0.771, 6.072], [3.615, 0.023, 8.426], [9.592, 6.064, 9.893], [8.544, 1.323, 6.188], [1.654, 8.799, 6.692], [7.317, 7.693, 6.169], [6.32, 3.353, 6.224], [8.404, 3.633, 10.698], [6.965, 3.073, 10.278], [10.498, 6.438, 8.613], [6.322, 6.48, 11.349], [8.948, 4.599, 9.545], [3.289, 8.769, 6.523], [4.272, 9.977, 7.041], [6.488, 8.622, 9.704], [0.684, 1.019, 12.181], [9.162, 1.83, 15.498], [1.027, 1.058, 5.903], [5.721, 3.013, 9.256], [3.034, 5.487, 8.089], [3.284, 1.543, 12.227], [7.544, 6.204, 6.811], [8.45, 7.083, 10.325], [8.376, 9.32, 8.052], [3.789, 0.97, 10.75], [8.677, 5.259, 13.451], [3.107, 3.1, 7.198], [0.102, 6.146, 7.033], [7.594, 2.522, 5.639], [7.888, 10.376, 5.772], [9.425, 2.416, 10.868], [9.104, 5.886, 6.504], [1.35, 9.315, 8.234], [1.757, 2.192, 12.475], [9.775, 0.058, 10.053], [0.316, 5.728, 10.966], [2.081, 4.222, 7.733], [1.308, 1.248, 7.509], [0.946, 4.78, 6.726], [2.177, 1.953, 5.125], [1.573, 3.549, 11.664], [8.712, 1.345, 7.832], [6.37, 9.73, 10.807], [7.343, 9.203, 6.772], [6.665, 4.953, 6.231], [8.726, 0.546, 12.631], [1.139, 9.95, 5.645], [6.406, 0.861, 14.629], [4.003, 5.66, 9.362], [8.544, 0.18, 8.956], [5.803, 9.532, 7.164], [6.145, 2.661, 7.702], [0.892, 7.412, 6.384], [7.179, 6.339, 8.39], [8.448, 4.412, 12.105], [1.425, 3.884, 9.185], [9.753, 0.962, 11.433], [2.012, 0.276, 8.62], [4.918, 3.121, 5.387], [2.94, 5.593, 10.637], [10.025, 1.533, 5.543], [2.246, 0.739, 10.155], [6.872, 7.336, 12.604], [5.008, 4.417, 9.339], [3.613, 2.255, 5.898], [4.924, 6.931, 9.386], [4.814, 10.238, 11.113], [2.46, 9.669, 22.665], [9.466, 7.998, 23.795], [0.726, 5.561, 22.187], [0.69, 8.81, 20.428], [9.467, 2.644, 21.572], [9.382, 2.343, 17.491], [9.475, 4.572, 22.692], [4.16, 6.118, 18.057], [5.936, 8.07, 20.138], [7.716, 6.753, 23.923], [5.946, 9.928, 18.916], [9.395, 1.797, 19.559], [5.964, 1.606, 23.369], [4.28, 9.125, 20.597], [7.586, 1.318, 17.667], [4.686, 3.968, 13.598], [1.63, 8.452, 14.55], [5.716, 4.732, 18.405], [4.207, 0.27, 23.202], [7.708, 0.27, 23.214], [5.963, 8.006, 23.788], [6.022, 1.945, 19.709], [4.23, 3.708, 21.17], [10.867, 3.771, 17.889], [0.903, 8.957, 16.986], [4.218, 9.192, 24.505], [5.98, 7.272, 18.285], [9.466, 1.602, 23.385], [0.632, 0.223, 19.413], [1.538, 4.617, 14.774], [4.252, 0.517, 19.472], [4.226, 5.564, 22.185], [4.249, 6.527, 20.178], [2.465, 1.606, 23.367], [7.768, 6.323, 20.136], [2.455, 7.099, 21.988], [7.568, 5.84, 18.093], [4.218, 1.181, 21.399], [1.056, 5.878, 16.4], [7.704, 6.801, 16.373], [2.486, 2.694, 21.574], [5.976, 4.578, 22.682], [0.539, 6.068, 20.201], [0.705, 0.268, 23.212], [5.957, 7.098, 21.983], [4.216, 6.751, 23.926], [8.351, 9.43, 15.228], [0.712, 9.188, 24.514], [4.338, 1.803, 17.748], [7.724, 0.313, 19.497], [7.706, 9.191, 24.514], [4.751, 6.007, 16.093], [2.475, 4.576, 22.684], [0.716, 6.747, 23.932], [7.735, 1.094, 21.402], [7.731, 5.562, 22.185], [0.713, 3.6, 21.204], [2.289, 7.013, 18.536], [2.763, 3.571, 16.011], [5.965, 9.671, 22.653], [6.15, 2.852, 17.843], [2.523, 9.968, 19.076], [2.321, 2.497, 17.62], [9.456, 7.824, 20.007], [5.973, 2.72, 21.632], [2.462, 8.001, 23.794], [5.706, 3.366, 15.926], [4.106, 9.308, 14.657], [0.669, 1.013, 21.342], [9.469, 7.095, 21.987], [9.46, 9.665, 22.668], [2.577, 8.124, 20.172], [5.644, 4.899, 14.788], [9.966, 7.651, 15.749], [5.797, 6.975, 13.82], [4.633, 1.998, 9.884], [2.598, 5.826, 13.794], [7.735, 3.665, 21.169], [4.157, 1.83, 14.731], [2.506, 9.287, 16.075], [5.949, 8.423, 15.991], [9.631, 6.68, 18.221], [3.825, 8.321, 17.084], [7.733, 8.906, 20.496], [8.194, 0.603, 14.481], [10.114, 5.176, 14.165], [2.654, 0.678, 16.163], [0.98, 5.543, 18.308], [0.64, 1.28, 17.66], [7.492, 4.729, 14.413], [9.395, 9.726, 18.914], [2.47, 1.96, 19.622], [6.784, 8.959, 12.239], [3.326, 7.769, 13.123], [2.714, 4.579, 18.411], [8.063, 3.918, 17.689]]}, "run_times": ["melt and quench of 2 cells with the learned potential PET-MAD, 64 runs (168 atoms): 2,310 to 6,753 s each on 4 vCPUs (AMD EPYC, Intel Xeon).", "r²SCAN relaxation, 128 runs (168 atoms): 128 to 709 s each on 16 vCPUs (AMD EPYC, Intel Xeon).", "HSE06 single point, 4 runs (168 atoms): 451 to 754 s each on 16 vCPUs (AMD EPYC)."]}